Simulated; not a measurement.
{"formula": "C4H2KN3O", "space_group": "P2_1/c", "property": "refractive index and optical absorption", "method": {"name": "r²SCAN+rVV10 by independent particles, moved to HSE06's gap, without excitons, local fields, phonons or spin–orbit coupling", "program": "dft", "known_error": "In our tests on 54 crystals with direct gaps over 1.2 eV, it missed the refractive index measured below the gap by 3% on average, while Abbe numbers were about a quarter too high, and absorption near the edge was often only half the measured."}, "notes": ["Local fields would lower the index and the absorption most for light polarised perpendicular to its layers. In our tests on four layered semiconductors, that index less the one within the layers was 0.2 to 0.6 too high, so a large birefringence may be half the real one, and a small one many times too small or of the wrong sign.", "The remaining notes are on the crystal's structure and ground state.", "The gap in r²SCAN+rVV10 is typically 20 to 30% too narrow, by our tests."], "values": {"refractive_index_at_long_wavelengths": 1.69, "electronic_permittivity": 2.84, "refractive_index_at_589_nm": 1.72, "refractive_index_at_589_nm_by_polarisation": {"along b": 1.53, "at 31° from c": 1.69, "at 27° from a": 1.91}, "birefringence_at_long_wavelengths": 0.349, "birefringence_at_589_nm": 0.378, "abbe_number": 29, "onset_of_direct_absorption_at_1_per_μm_eV": 5.13, "onset_above_band_gap_eV": 0.05, "onset_of_direct_absorption_at_10_per_μm_eV": 5.46, "direct_absorption_at_589_nm_per_μm": 0, "efficiency_of_an_ideal_solar_cell_0.5_μm_thick_by_direct_absorption_percent": 0.0}, "structure": {"cell": {"a": 8.175, "b": 3.748, "c": 19.017, "beta": 94.06}, "sites": [["K", "4e", 0.153, 0.1825, 0.0962], ["C", "4e", 0.167, 0.229, 0.325], ["C", "4e", 0.2432, 0.5616, 0.9365], ["C", "4e", 0.2938, 0.0992, 0.3757], ["C", "4e", 0.4592, 0.1428, 0.3656], ["O", "4e", 0.0183, 0.1936, 0.3365], ["N", "4e", 0.1932, 0.6939, 0.9861], ["N", "4e", 0.2111, 0.117, 0.7655], ["N", "4e", 0.4038, 0.6873, 0.1459], ["H", "4e", 0.124, -0.0146, 0.7342], ["H", "4e", 0.3293, 0.0621, 0.758]], "relaxed_in": "r²SCAN+rVV10", "starting_structure": "a measured one from the Crystallography Open Database"}, "ground_state": {"method": "r²SCAN+rVV10", "program": "dft", "energy_above_hull_meV_per_atom": 193, "magnetic_order": "none"}, "notes_on_the_results": {"notes": ["Every transition is moved up by 0.95 eV, which makes the least direct gap 5.13 eV, as in HSE06. The band gap in HSE06 is 5.08 eV, and without phonons nothing is absorbed between the two.", "The transition across r²SCAN+rVV10's least direct gap, at Γ, is weak: its Kane energy 2|p|²/m is 0.05 eV, as a mean over polarisations. Several states lie at each end, and the Kane energy is summed over those at one end. The first transition at that point whose mean Kane energy is 1 eV or more lies 0.41 eV higher.", "Up to 12 eV, the mean ε₂, smoothed, has 5 peaks, of which the lowest in energy and the most prominent are 5.4 at 5.8 eV, 6.3 at 6.4 eV, 3.1 at 8.6 eV and 2.6 at 9.9 eV.", "The onsets share the error of HSE06's gap. In our tests on crystals other than halides to which it gave 4 to 6 eV, HSE06 missed 14 measured band gaps by 0.4 eV on average, nearly always too narrow, and 28 edges of absorption by as much, either way."]}, "run_times": {"this_property": ["HSE06 single point with band energies (44 atoms, 15 k-points, bands at 9 k-points): 53 s on 16 vCPUs (AMD EPYC).", "r²SCAN+rVV10 single point with independent-particle optics, 2 runs (44 atoms, 36 k-points): 28 s (1 k-point for the optics, 74 empty bands) and 4.1 min (127 empty bands) on 16 vCPUs (AMD EPYC).", "Together these used 88 vCPU-minutes."]}}